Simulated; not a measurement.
{"formula": "Fr2TcF6", "space_group": "Fm-3m", "property": "band gap", "method": {"name": "HSE06, without phonons or spin–orbit coupling", "program": "dft", "known_error": "In our one test on a magnet of a 4d or 5d metal HSE06's gap was about 2 eV wider than the measured one, and in 44 magnetic insulators of 3d metals it missed by 0.7 eV on average."}, "notes": ["The least direct gap is taken within one spin.", "Excitations within a partly filled d shell can absorb light far below this gap.", "Spin–orbit coupling, which is left out, may change this gap.", "The remaining notes are on the crystal's structure and ground state.", "Nearly all the compounds of Fr from which the hull is built are copies of like elements' compounds, so a missing competing phase is likelier than usual.", "r²SCAN can choose the wrong magnetic order, or give one to a crystal that really has none."], "caution": "The crystal's structure or ground state is in some doubt; see the notes after the results.", "values": {"band_gap_eV": 4.45, "gap_type": "between opposite spins", "valence_top_at": "Γ", "conduction_bottom_at": "X", "least_direct_gap_eV": 5.82, "least_direct_gap_at": "X", "band_gap_with_spin_orbit_eV": null}, "structure": {"cell": {"a": 9.279}, "sites": [["Fr", "8c", 0.25, 0.25, 0.25], ["Tc", "4a", 0, 0, 0], ["F", "24e", 0.2095, 0, 0]], "relaxed_in": "r²SCAN", "starting_structure": "a guess, made by putting other elements into another crystal's structure, with its cell estimated from like compounds, by learned potentials and a fit to DFT's volumes"}, "ground_state": {"method": "r²SCAN", "program": "dft", "energy_above_hull_meV_per_atom": 6, "band_gap_eV": 2.85, "band_gap_with_spin_orbit_eV": 2.78, "magnetic_order": "ferromagnetic", "kind_of_order_is_decided_in_this_method": false}, "notes_on_the_results": {"notes": ["The valence top is in the majority spin, and the conduction bottom in the other.", "HSE06 with spin–orbit coupling isn't set up here for magnets. The change that the coupling makes in r²SCAN would leave a gap of 4.38 eV, but what it does to this partly filled shell there needn't hold in HSE06.", "The remaining notes are on the crystal's structure and ground state.", "The crystal lies 6 meV per atom above another structure of this formula, one built by analogy with a form of Cs₂TcF₆, in space group P-3m1.", "The magnetic order is undecided, since the lowest states are too close to rank with confidence."]}, "run_times": {"this_property": ["HSE06 single point (9 atoms, 4×4×4 k-mesh, spin-polarised): 21 s on 16 vCPUs (Intel Xeon)."]}}